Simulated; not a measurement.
{"formula": "BaTeS3", "space_group": "Pnma", "property": "point defect", "of": {"defect": "Sb on Te's site"}, "method": {"name": "DD-RSH-CAM supercell at one k-point, with the atoms held where r²SCAN+rVV10 left them after a search in PBEsol, and corrected for its size", "program": "VASP 6.6.1, with our DFT code for the band gap and the permittivities, and pydefect 0.10.1 for the correction", "known_error": "Seventeen donors' levels were 0.19 eV from measured ones on average, but the six deeper than 0.1 eV were 0.4 off and the worst 1.7."}, "notes": ["Charges from +1 to −1 were calculated, in a supercell of 60 atoms whose images lie 10.2 Å apart. There, at one mean-value k-point, away from Γ, VASP relaxed nine defect structures with PBEsol, and then, with r²SCAN+rVV10, the best at each charge that the defect held. A relaxation stops, often at its first step in the second functional, once it is predicted to gain under 4 meV more in the first or 8 meV in the second, and that gain is counted. One that runs out of steps may have up to 50 meV left. The size correction (after Kumagai and Oba) uses a static permittivity of 11.0 to 17.4 by axis.", "VASP then ran DD-RSH-CAM on four of the defect's structures and on the perfect cell, with the atoms held. Those are the states that were stable in r²SCAN or might become so, and the hybrid hasn't tested any other charge. The valence-band top is the perfect cell's highest level, moved by r²SCAN's step from its k-point to the true top, and the gap of 3.1 eV is DD-RSH-CAM's by our DFT code. These values leave out spin–orbit coupling, which narrows the ground state's gap by 0.03 eV. DD-RSH-CAM's share of exact exchange falls from 100% at short range to 17% at long range, which is the inverse of the crystal's electronic permittivity, and is half way between at 0.4 Å.", "Only the nearest neighbours are listed, so longer bonds may be left out.", "The remaining notes are on the crystal's structure and ground state.", "The gap in r²SCAN+rVV10 is typically 20 to 30% too narrow, by our tests."], "caution": "Some of these results are doubtful; see the notes after them.", "values": {"host_band_gap_eV": 3.13, "stable_charges": [1, -1], "further_charges_may_be_stable": true, "transition_levels": [{"charges": "+1/-1", "above_valence_band_eV": 1.28, "below_conduction_band_eV": 1.85}]}, "structure": {"cell": {"a": 7.435, "b": 6.912, "c": 10.981}, "sites": [["Ba", "4c", 0.245, 0.25, 0.0869], ["Te", "4c", 0.4767, 0.25, 0.7552], ["S", "4c", 0.1309, 0.25, 0.5556], ["S", "8d", 0.1232, 0.514, 0.8416]], "relaxed_in": "r²SCAN+rVV10", "starting_structure": "a calculated one from the Materials Project"}, "ground_state": {"method": "r²SCAN+rVV10", "program": "our DFT code", "energy_above_hull_meV_per_atom": 0, "magnetic_order": "none"}, "notes_on_the_results": {"notes": ["As the Fermi level rises through the gap, the defect's charge goes from +1 to −1. (+1/−1) lies 1.28 eV above the valence-band top and 1.85 eV below the conduction-band bottom. It takes more than one electron at once, but there the charge 0 lies 0.05 eV higher, so near that a negative U isn't shown.", "Counting from the valence-band top, the study from r²SCAN+rVV10's energies, in HSE06's gap of 2.7 eV, has (+1/0) unsettled at 0.73 eV; (0/−1) at 1.00 eV. That puts (0/−1) 1.68 eV below HSE06's conduction-band bottom. That study's energy at a charge of 0 isn't plain r²SCAN's, whose self-interaction tends to spread a carrier. The trapped hole's energy is taken from its orbital, as calculated in the same structure without that carrier.", "At a charge of −1, it has 3 S at 2.44 Å, where Te had 3 S at 2.38 Å. At a charge of +1, it has 4 S at 2.33 to 2.43 Å, where Te had 3 S at 2.38 Å, and lies 0.4 Å off the site, and one S atom has moved 0.9 Å towards the defect's site.", "At a charge of −1, DD-RSH-CAM leaves a force of 0.8 eV/Å, net of any in the perfect cell, on an atom, so that state might gain up to some tenths of an eV by relaxing. With self-interaction taken out, the study in r²SCAN traps a hole 1.00 eV from the valence-band top, at a charge of 0. Methods can differ by half an eV or more on such a carrier, even on one structure."]}, "run_times": {"this_property": ["Our DFT code, r²SCAN DFPT permittivity and Born charges with their ground state (20 atoms, 36 k-points, 75-point k-mesh for the density and further k-points of its own for the field's response): 75 s on 16 vCPUs (AMD EPYC).", "Our DFT code, RPA@r²SCAN dielectric matrix at one q-point with its ground state (20 atoms, 2 k-points, 2,354 empty bands, 100 eV screening cutoff): 2.4 min on 16 vCPUs (AMD EPYC).", "Our DFT code, DD-RSH-CAM single point (20 atoms, 24 k-points): 1.7 min on 32 vCPUs (AMD EPYC).", "Our DFT code, DD-RSH-CAM's screened stand-in single point with band energies (20 atoms, 24 k-points, bands at 3 k-points): 3.0 min on 32 vCPUs (AMD EPYC).", "Our DFT code, r²SCAN single point, 2 runs (20 atoms): 11 s (24 k-points) and 19 s (72 k-points) on 4 vCPUs (AMD EPYC).", "Our DFT code, r²SCAN single point with band energies, 2 runs (20 atoms, 24 k-points): 7 s (bands at 16 k-points) and 10 s (bands at 44 k-points) on 16 vCPUs (AMD EPYC).", "Our DFT code, r²SCAN single point with band energies (20 atoms, 24 k-points, bands at 14 k-points): 16 s on 4 vCPUs (AMD EPYC).", "Our DFT code, HSE06 single point with band energies (20 atoms, 24 k-points, bands at 3 k-points): 2.4 min on 32 vCPUs (AMD EPYC).", "Our DFT code, r²SCAN single point with band energies (20 atoms, 54 k-points, bands at 4 k-points): 27 s on 4 vCPUs (AMD EPYC).", "Our DFT code, r²SCAN DFPT Γ-point phonons, permittivity and Born charges with their ground state (20 atoms, 36 k-points, 75-point k-mesh for the density and further k-points of its own for the field's response): 2.1 min on 16 vCPUs (AMD EPYC).", "Our DFT code, r²SCAN DFPT Γ-point phonons with their ground state (20 atoms, 96 k-points): 2.2 min on 16 vCPUs (AMD EPYC).", "pydefect, finite-size charge corrections, 16 runs: 2 to 4 s each on 4 vCPUs, summing to 37 s.", "Its runs, timed or not, include those on the perfect crystal, and the semilocal search for the defect's structures."]}}